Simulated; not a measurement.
{"formula": "Rh8SnSb2", "space_group": "Immm", "property": "relaxed structure and formation energy", "method": {"name": "r²SCAN", "program": "dft", "known_error": "On alloys and other crystals with few anions or none in our tests, it missed measured formation enthalpies by 0.05 eV per atom and volumes by 1.5% on average. Its competing phases and elements may have used any of our builds. Put on one zero, their energies agreed within 0.13 meV per atom in nine of ten, but about one magnetic run in fifty ended in another state."}, "notes": ["A learned potential took the relaxation's first steps, and DFT finished it. No distortion of lower symmetry was looked for, except any that an order of spins or orbitals brings, so the crystal may be unstable against one.", "The values with spin–orbit coupling rest on a further run, with no atom moved. All the others leave it out.", "The hull is built from a list of measured and predicted phases of these elements, in the same method. Most of those were relaxed by a learned potential and then loosely by DFT, which in a few left the potential's cell as it was.", "In our tests the cohesive energies of 22 transition metals missed by 0.4 eV per atom on average, and a compound carries its elements' errors in proportion.", "The states at the Fermi level are averaged over about 0.1 eV.", "A label such as Rh1 counts that element's sites, in the structure's order.", "The formation energy is relative to fcc Rh, grey Sn and rhombohedral Sb.", "Our list of phases has no other structure of this formula, so none was compared.", "r²SCAN puts grey tin, the reference for Sn, about 0.1 eV per atom too far below white tin, the metal (against the real difference in Mehl et al., arXiv:2010.07168). So a metal's formation energy can be about 0.1 eV too high for each Sn atom, as our fit to measured intermetallics also finds, with a wide scatter. That changes its energy above the hull only where elemental Sn is a competing phase."], "values": {"formation_energy_eV_per_atom": -0.258, "energy_above_hull_meV_per_atom": 51, "cohesive_energy_eV_per_atom": 4.97, "band_gap_eV": 0.0, "states_at_fermi_level_per_eV_per_atom": 0.54, "unenhanced_sommerfeld_coefficient_mJ_per_K2_per_mol_of_atoms": 1.28, "density_g_per_cm3": 11.14, "volume_Å3_per_atom": 16.06, "magnetic_order": "none", "formation_energy_with_spin_orbit_eV_per_atom": -0.253, "band_gap_with_spin_orbit_eV": 0.0, "states_at_fermi_level_with_spin_orbit_per_eV_per_atom": 0.55, "dimensions_of_bonding": 3, "is_polar": false, "nearest_neighbours_Å": {"Rh–Sb": 2.66, "Rh–Rh": 2.7, "Rh–Sn": 2.7}, "neighbours": {"Rh1": "2 Sb at 2.66 Å, 2 Sn at 2.70 Å and 6 Rh (2 at 2.72 and 4 at 2.86 Å)", "Rh2": "8 Rh (2 at 2.70, 4 at 2.71 and 2 at 2.72 Å), 2 Sn at 2.83 Å and 2 Sb at 2.90 Å [cuboctahedron]", "Rh3": "7 Rh at 2.70 to 2.86 Å, 3 Sb (2 at 2.72 and 1 at 2.77 Å) and 1 Sn at 2.75 Å", "Sn": "12 Rh (4 at 2.70, 4 at 2.75 and 4 at 2.83 Å) [cuboctahedron]", "Sb": "10 Rh at 2.66 to 2.90 Å"}, "shortest_distances_of_other_pairs_Å": {"Sb–Sb": 3.82, "Sn–Sn": 3.98}, "lowest_mixture_of_other_formulas": [{"formula": "Rh3Sb2", "space_group": "Cmcm", "share_of_atoms": 0.455, "formation_energy_eV_per_atom": -0.449, "structure_is_from": "our own calculations"}, {"formula": "Rh3Sn", "space_group": "I4/mmm", "share_of_atoms": 0.364, "formation_energy_eV_per_atom": -0.289, "structure_is_from": "our own calculations"}, {"formula": "Rh", "share_of_atoms": 0.182}], "energy_above_that_mixture_meV_per_atom": 51}, "structure": {"cell": {"a": 3.979, "b": 7.356, "c": 12.073}, "sites": [["Rh", "4g", 0, 0.2479, 0], ["Rh", "4i", 0, 0, 0.167], ["Rh", "8l", 0, 0.2507, 0.3299], ["Sn", "2b", 0, 0.5, 0.5], ["Sb", "4j", 0.5, 0, 0.3417]], "relaxed_in": "r²SCAN", "before_relaxation": {"source": "a calculated one from the Alexandria database", "space_group": "Immm", "cell": {"a": 4.07, "b": 7.26, "c": 12.242}, "sites": [["Rh", "4g", 0, 0.2683, 0], ["Rh", "4i", 0, 0, 0.1586], ["Rh", "8l", 0, 0.2448, 0.3312], ["Sn", "2b", 0, 0.5, 0.5], ["Sb", "4j", 0.5, 0, 0.3317]]}}, "notes_on_the_results": {"notes": ["No lower state came from starting with parallel or opposed spins. The first, coarse run had moments, which died in the relaxation."]}, "run_times": {"relaxation_and_ground_state": ["The learned potential PET-MAD, first guess at the structure, which DFT may not use (11 atoms): 15 s on 4 vCPUs (AMD EPYC).", "r²SCAN single point, 9 runs (11 atoms): from 8 s (189 k-points, light settings) to 18 s (189 k-points, spin-polarised, light settings) on 4 vCPUs (AMD EPYC), summing to 1.9 min.", "r²SCAN single point, 4 runs (22 atoms, spin-polarised, light settings): from 16 s to 18 s (both of those: 144 k-points) on 16 vCPUs (AMD EPYC), summing to 68 s.", "r²SCAN relaxation, 2 runs (11 atoms, 243 k-points, spin-polarised, 9 steps): 53 to 57 s each on 16 vCPUs (Intel Xeon).", "r²SCAN single point with band energies (11 atoms, 300 k-points, bands at 192 k-points): 22 s on 16 vCPUs (Intel Xeon).", "r²SCAN single point with density of states (11 atoms, 128 k-points, 1,024-point k-mesh for the density of states): 14 s on 16 vCPUs (Intel Xeon).", "r²SCAN+SOC single point with density of states (11 atoms, 128 k-points, 1,024-point k-mesh for the density of states): 31 s on 16 vCPUs (AMD EPYC).", "Together these used 74 vCPU-minutes."]}}